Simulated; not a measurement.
{"formula": "Ag3Sn", "space_group": "Pmmn", "property": "core-level shift in X-ray photoemission", "of": {"line": "Ag 3d", "reference": "silver, in space group 225"}, "method": {"name": "r²SCAN without spin–orbit coupling, with a core electron lifted to the Fermi level on one atom in a supercell of 32 atoms, and the valence electrons relaxed (ΔSCF). Our own script subtracts the reference crystal's result", "program": "VASP 6.6.1", "known_error": "In our tests on 43 lines of metals it missed the measured shifts by 0.3 eV on average, and Pd's and Pt's in intermetallics were about 0.6 too high."}, "notes": ["The sites of Ag are numbered as the structure lists them, and a value without a site is the mean over its atoms.", "A positive shift is a higher binding energy than the reference's. The initial-state part is from the level's depth in the ground state, and the screening part is positive where the hole is screened less well than in the reference. Satellites, vibrations and surfaces are left out.", "The level's depth is from the crystal's own cell, and the screening part from two runs of the supercell with the same settings, with the hole and without. There the hole's atom is a species of its own, and the others may have softer PAW files.", "The reference was calculated at its measured structure.", "The remaining notes are on the crystal's structure and ground state.", "r²SCAN puts grey tin, the reference for Sn, about 0.1 eV per atom too far below white tin, the metal (against the real difference in Mehl et al., arXiv:2010.07168). So a metal's formation energy can be about 0.1 eV too high for each Sn atom, as our fit to measured intermetallics also finds, with a wide scatter. That changes its energy above the hull only where elemental Sn is a competing phase."], "structure": {"origin_choice": 2, "cell": {"a": 4.801, "b": 6.005, "c": 5.219}, "sites": [["Ag", "2a", 0.25, 0.25, 0.1731], ["Ag", "4e", 0.25, 0.0004, 0.6623], ["Sn", "2b", 0.25, 0.75, 0.1679]], "relaxed_in": "r²SCAN", "starting_structure": "a measured one from the Crystallography Open Database"}, "values": {"binding_energy_from_the_fermi_level_eV": 368.6, "binding_energy_shift_eV": 0.3, "initial_state_part_eV": 0.28, "screening_part_eV": 0.03, "binding_energy_from_the_fermi_level_by_site_eV": {"Ag1": 368.6, "Ag2": 368.61}, "binding_energy_shift_by_site_eV": {"Ag1": 0.3, "Ag2": 0.31}, "initial_state_part_by_site_eV": {"Ag1": 0.27, "Ag2": 0.28}, "screening_part_by_site_eV": {"Ag1": 0.04, "Ag2": 0.02}, "counted_from": "the Fermi level", "reference_counted_from": "the Fermi level"}, "ground_state": {"method": "r²SCAN", "program": "our DFT code", "energy_above_hull_meV_per_atom": 19, "magnetic_order": "none"}, "run_times": {"this_property": ["VASP, r²SCAN ground state with its core levels, 2 runs: 19 s (1 atom, 23×23×23 k-mesh) and 3.7 min (8 atoms, 560 k-points) on 16 vCPUs (AMD EPYC).", "VASP, r²SCAN ΔSCF core-level binding energy from a ground state and a core-hole run, 3 runs: from 3.0 min (27 atoms, 4×4×4 k-mesh) to 7.8 min (32 atoms, 45 k-points) on 16 vCPUs (AMD EPYC), summing to 15 min.", "Together these used 5.0 vCPU-hours.", "Its runs, timed or not, include those on its reference."]}}